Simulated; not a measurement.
{"formula": "CsMnTiBr6", "space_group": "C2", "property": "electric field gradients and quadrupole couplings", "method": {"name": "r²SCAN+U+rVV10 (U = 1.7 eV on Mn and 1.4 eV on Ti)", "program": "dft", "known_error": "In our tests on 74 crystals, none a known magnet or with a U, 83 quadrupole couplings lay typically 10% from the measured ones, but small ones can be far off, and in four salts with nearly degenerate d orbitals Fe's Mössbauer splittings were mostly 1.6 to 3 times too large."}, "notes": ["The gradients are for atoms at rest. Vzz is the tensor's principal value of largest size. A coupling is the size of eQVzz/h, for the isotope's tabulated quadrupole moment Q (Stone, IAEA, INDC(NDS)-0833, 2021). A site's number counts its element's sites in the structure's order.", "The gradients are those of the magnetic state, whose order, uneven filling of the orbitals or slight distortion can give a site a gradient or an asymmetry that the structure's symmetry forbids. Where it makes a site's atoms differ, the largest is given. An NQR line leaves out the hyperfine field of that order, which would split it.", "The remaining notes are on the crystal's structure and ground state.", "The crystal's structure is within 0.1 Å of space group P312.", "In our tests on five chlorides and bromides, the gap in r²SCAN with a U was up to 1.5 eV too narrow.", "r²SCAN+U+rVV10 can choose the wrong magnetic order, or give one to a crystal that really has none.", "With a U, an order of the d orbitals can distort a crystal far more than it really does."], "caution": "Some of these results are doubtful; see the notes after them.", "values": {"sites": {"Cs": {"Vzz_1e21_V_per_m2": -6.32, "asymmetry": 0.02, "isotope": "133Cs", "quadrupole_coupling_size_MHz": 0.524, "highest_NQR_line_MHz": 0.112}, "Mn": {"Vzz_1e21_V_per_m2": -0.32, "asymmetry": 0.92, "isotope": "55Mn", "quadrupole_coupling_size_MHz": 2.53, "highest_NQR_line_MHz": 0.677}, "Ti": {"Vzz_1e21_V_per_m2": 8.74, "asymmetry": 0.25, "isotope": "49Ti", "quadrupole_coupling_size_MHz": 52.2, "highest_NQR_line_MHz": 11.1}, "Br1": {"Vzz_1e21_V_per_m2": -15.5, "asymmetry": 0.71, "Vzz_axis": "at 89° to its shortest bond (to Ti)", "isotope": "79Br", "quadrupole_coupling_size_MHz": 116, "highest_NQR_line_MHz": 62.4}, "Br2": {"Vzz_1e21_V_per_m2": -13.5, "asymmetry": 0.83, "Vzz_axis": "at 87° to its shortest bond (to Ti)", "isotope": "79Br", "quadrupole_coupling_size_MHz": 101, "highest_NQR_line_MHz": 55.8}, "Br3": {"Vzz_1e21_V_per_m2": -15.0, "asymmetry": 0.61, "Vzz_axis": "at 90° to its shortest bond (to Ti)", "isotope": "79Br", "quadrupole_coupling_size_MHz": 112, "highest_NQR_line_MHz": 59.3}}}, "structure": {"cell": {"a": 6.828, "b": 11.779, "c": 8.095, "beta": 90.37}, "sites": [["Cs", "2a", 0, 0, 0], ["Mn", "2b", 0, 0.6698, 0.5], ["Ti", "2b", 0, 0.3328, 0.5], ["Br", "4c", 0.1355, 0.4959, 0.6841], ["Br", "4c", 0.1761, 0.185, 0.6851], ["Br", "4c", 0.1923, 0.8178, 0.6899]], "relaxed_in": "r²SCAN+U+rVV10 (U = 1.7 eV on Mn and 1.4 eV on Ti)", "starting_structure": "a calculated one from the Alexandria database"}, "ground_state": {"method": "r²SCAN+U+rVV10", "program": "dft", "energy_above_hull_meV_per_atom": 53, "magnetic_order": "ferromagnetic", "kind_of_order_is_decided_in_this_method": false}, "notes_on_the_results": {"notes": ["By Löwdin's projections, Br1's p orbital along the axis of Vzz holds 1.92 electrons, and the two across it 1.79 each on average; Br2's p orbital along the axis of Vzz holds 1.91 electrons, and the two across it 1.79 each on average; Br3's p orbital along the axis of Vzz holds 1.92 electrons, and the two across it 1.79 each on average. These counts move charge from anions to cations, so they compare only between sites with like neighbours, and to about 0.03 electron. In our tests an imbalance of under 0.2 electron followed the gradient poorly.", "Where the asymmetry is near 1, Vzz's sign and axis say little.", "The remaining notes are on the crystal's structure and ground state.", "The crystal's relaxation began in space group P312 with 9 atoms in the primitive cell, and didn't keep that symmetry.", "The magnetic order is undecided, since the lowest states are too close to rank with confidence.", "The electrons with a U may settle in several states, and this is the lowest that a search found in this cell."]}, "run_times": {"this_property": ["r²SCAN+U+rVV10 single point with electric field gradients (9 atoms, 128 k-points, spin-polarised): 37 s on 16 vCPUs (Intel Xeon).", "r²SCAN+U+rVV10 single point (9 atoms, 128 k-points, spin-polarised): 55 s on 16 vCPUs (Intel Xeon).", "Together these used 25 vCPU-minutes."]}}